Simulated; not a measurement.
{"material": "amorphous Ta₇₆Ba₁₅Ge₉ oxide", "nominal_atomic_percent": {"Ba": 4.64, "Ge": 2.79, "O": 69.04, "Ta": 23.53}, "how_its_cells_were_made": "The learned potential PET-MAD-S 1.6 cooled 6 melts of about 102 atoms (starting temperature 4200 to 4500 K) at 93 to 98 K/ps, with its pressure corrected to DFT's, to 45% of their starting temperature, and then to 300 K in a few ps. VASP, in r²SCAN+rVV10 without spin, then relaxed each glass's atoms and volume at 0 K. Springs kept the hot anions from pairing. So fast a quench leaves more disorder than a real glass has, and the composition may really crystallise or unmix.", "cell": "Number 4 of 6. One cell's values scatter about the glass's.", "atoms_in_the_cell": {"Ba": 5, "Ge": 2, "O": 69, "Ta": 24}, "structure": {"method": "A learned potential's quench, last relaxed in r²SCAN+rVV10 by our DFT code.", "cubic_cell_side_angstrom": 11.25, "positions_angstrom": {"Ba": [[5.54, 3.75, 6.18], [8.12, 7.82, 5.61], [2.04, 9.73, 3.48], [7.5, 0.12, 11.18], [2.4, 5.58, 1.61]], "Ge": [[7.5, 0.58, 3.87], [3.37, 4.84, 9.54]], "O": [[10.02, 0.43, 9.92], [10.07, 6.96, 7.78], [6.33, 6.08, 6.85], [3.86, 7.57, 6.49], [11.01, 8.22, 4.81], [1.27, 8.47, 8.42], [3.91, 5.67, 8.13], [7.06, 4.6, 3.74], [4.95, 9.48, 4.18], [1.1, 6.54, 6.43], [9.28, 0.47, 3.77], [3.86, 3.13, 9.42], [4.15, 10.56, 10.29], [0.69, 0.33, 2.05], [8.77, 5.59, 9.89], [0.69, 1.97, 3.75], [10.81, 4.86, 0.62], [4.31, 5.19, 10.98], [0.96, 2.04, 9.94], [0.47, 0.01, 7.98], [6.73, 7.54, 3.36], [2.28, 0.6, 0.29], [9.75, 0.82, 1.05], [4.52, 5.8, 4.34], [7.08, 1.8, 2.6], [8.23, 5.26, 1.33], [6.24, 4.34, 9.62], [2.69, 3.36, 3.21], [3.05, 0.76, 8.48], [9.45, 0.94, 6.88], [6.95, 10.47, 2.67], [1.82, 4.85, 10.34], [2.47, 8.07, 11.04], [3.52, 2.68, 0.69], [7.17, 10.63, 5.27], [8.7, 7.73, 0.16], [5.6, 0.62, 6.9], [2.85, 4.42, 5.77], [7.31, 3.09, 0.21], [2.0, 1.79, 5.98], [9.37, 6.69, 3.0], [7.86, 10.84, 8.31], [7.32, 1.85, 5.23], [0.5, 10.05, 11.13], [0.24, 7.07, 2.01], [2.1, 7.1, 4.04], [3.32, 0.67, 3.0], [11.24, 4.54, 8.67], [0.07, 3.72, 6.09], [7.33, 2.41, 8.24], [9.61, 3.03, 10.17], [0.7, 4.88, 3.85], [5.36, 1.57, 10.69], [6.12, 9.11, 0.52], [0.48, 2.52, 1.03], [9.9, 5.85, 5.34], [5.84, 8.92, 7.06], [4.82, 7.77, 9.65], [7.31, 7.67, 8.7], [9.92, 9.41, 6.85], [4.85, 7.02, 1.77], [8.73, 4.38, 7.58], [3.96, 9.38, 1.72], [10.94, 7.04, 10.61], [3.48, 10.65, 6.02], [10.0, 9.12, 9.38], [1.29, 9.81, 6.11], [9.45, 3.17, 2.7], [5.64, 4.29, 1.72]], "Ta": [[2.31, 1.81, 2.1], [9.84, 10.85, 8.23], [0.8, 8.46, 10.23], [0.26, 8.39, 6.72], [5.31, 10.26, 5.92], [5.76, 5.92, 2.99], [10.37, 5.08, 7.06], [11.06, 6.58, 3.87], [3.51, 1.29, 10.26], [5.31, 7.2, 7.87], [4.3, 8.93, 11.08], [2.05, 0.26, 6.99], [2.84, 6.33, 5.56], [1.47, 3.38, 4.85], [0.16, 3.76, 10.4], [5.74, 9.0, 2.46], [10.39, 1.52, 2.69], [8.09, 3.89, 9.41], [5.35, 3.53, 11.17], [9.76, 6.41, 1.09], [7.54, 1.04, 7.01], [8.94, 7.49, 9.48], [0.2, 0.71, 11.25], [7.67, 3.62, 2.18]]}}, "density": {"method": "The volume that VASP's r²SCAN+rVV10 gave after the learned potential's quench.", "known_error": "It was 4% from the measured density (root mean square) in 45 oxide glasses and dense films.", "g_per_cm3": 7.32}, "thermal_conductivity": {"method": "Calculated by the harmonic theory of Allen and Feldman, in r²SCAN+rVV10 without spin, by our plane-wave PAW DFT code. That relaxed the cell's atoms again at its volume, to 0.003 eV/Å, and found its force constants by perturbation theory, at 500 eV and Γ. They were interpolated to 4×4×4 wavevectors, with the long-ranged forces of the Born charges. A mode's diffusivity sums its couplings to the others by the heat flux, and we gave that sum's delta function a Gaussian's standard deviation of 1.1 meV, which is four spacings of the lower half of the modes. The modes have Bose–Einstein statistics, and the structure is frozen at every temperature. Anharmonicity, the long free paths of sound waves, any electrons' heat and a film's interfaces are left out.", "known_error": "It usually reads low, and it failed its check on films. For about 55 bulk oxide glasses at room temperature, it gave a median 0.8 of the measured value, and 0.65 to 1.1 for eight in ten. About a quarter of those were measured as diffusivities, which we multiplied by our own heat capacities. For 19 oxide and nitride films the median was 0.8 too, but that range was 0.5 to 1.6, and it predicted the changes between one laboratory's films no better than assuming none. In–Zn and In–Ga–Zn oxides read 0.45 to 0.75, and no oxide of Hf or Zr could be checked. Other temperatures are nearly unchecked, and the cold values can be much lower still, as Si₃N₄'s was at 100 K.", "cautions": ["Some of these results are doubtful; see the notes after them."], "at_300_k_w_per_m_k": 0.64, "along_x_y_and_z_at_300_k_w_per_m_k": [0.628, 0.634, 0.658], "by_temperature_w_per_m_k": {"100 K": 0.353, "150 K": 0.461, "200 K": 0.539, "250 K": 0.597, "300 K": 0.64, "400 K": 0.695, "500 K": 0.727, "600 K": 0.747}, "notes_on_the_results": {"cautions": ["In this cell, some interpolated modes away from Γ are imaginary, and are left out."]}}, "dielectric_response": {"method": "Perturbation theory in r²SCAN+rVV10 by our DFT code, on a shifted 2×2×2 mesh, with the ions' part from the harmonic modes at Γ. One soft mode can dominate that part in a cell.", "known_error": "These weren't themselves checked against measurements. In 356 oxide cells both constants were a median 2% above those of a method in VASP, whose static constant erred by about 25% against measured oxides. That one was 1.6 to 1.8 times too high for five of nine films with much La or Zr, and only 0.4 to 0.6 of the four highest measured constants, those of Nb₂O₅, SrTa₂O₆, LaLuO₃ and a bismuth borate.", "electronic_dielectric_constant": 4.11, "static_dielectric_constant": 22.9, "mean_born_charges_e": {"Ba": 2.89, "Ge": 3.96, "O": -2.41, "Ta": 5.99}}, "run_times": ["r²SCAN+rVV10 relaxation, perturbation theory with a field and Allen–Feldman sums in our DFT code (100 atoms): 732 s on 16 vCPUs (AMD EPYC)."]}